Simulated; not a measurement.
{"title": "SiH₂(g) + Cl* → SiH₂Cl*, at a surface Si atom on Cl-covered Si(111)", "sort": "insertion in a surface bond", "process": "epitaxy on Si from the vapour, or its doping, pretreatment or contamination", "equation": "SiH₂(g) + Cl* → SiH₂Cl*", "surface": "Cl-covered Si(111): unreconstructed. Each dangling bond bears Cl. The site is a surface Si atom. In the equation, * marks a group on the surface.", "molecules": ["silylene"], "series": [{"series": "insertion in a surface bond, as the reaction changes (crystal: Si; face: (111); cover of the other sites: Cl; at a surface Si atom)", "what_changes": "the reaction", "here": "SiH₂(g) + Cl* → SiH₂Cl*"}, {"series": "insertion in a surface bond, as the face changes (reaction: SiH₂(g) + Cl* → SiH₂Cl*; crystal: Si; cover of the other sites: Cl)", "what_changes": "the face", "here": "(111), at a surface Si atom"}, {"series": "insertion in a surface bond, as the crystal changes (reaction: SiH₂(g) + Cl* → SiH₂Cl*; face: (111); cover of the other sites: Cl)", "what_changes": "the crystal", "here": "Si, at a surface Si atom"}], "method": {"slab": "The slab has 8 atomic layers, and was built at the bulk's r²SCAN+rVV10 lattice constants. Its lowest two layers are held, as is the underside's ending of H. The top's reconstruction and cover were chosen, and weren't tested against others. For this record DFT relaxed all but the 27 held atoms of the slab's 90 (Si₇₂H₉Cl₉), in a periodic cell of 11.53 by 11.53 Å at 120° (1.15 nm²) that is 30 Å high.", "dft": "Plane-wave PAW DFT in our DFT code, with a cutoff of 510 eV (around which the plane waves fade out), a 2×2 mesh of k-points shifted from Γ by 0.5 and 0.5 of a step, Gaussian smearing of 0.02 eV and a dipole correction. Each gas is one molecule in a box, at the same cutoff. Structures were converged on r²SCAN+rVV10's own forces, to 0.03 eV/Å unless a doubt says otherwise, by our optimiser, in which a learned potential only chooses the next point. Each energy is then a single point with a search for lower electronic states, magnetic ones included. The values in HSE06-D3(BJ), rev-vdW-DF2 and RPBE are such single points on r²SCAN+rVV10's structures, and not those methods' own minima or saddles. RPBE has no dispersion term, so can put a state that dispersion binds, as it does a large adsorbed molecule, far too high.", "search": "Paths were searched with the potential PET-MAD (PET-MAD-S 1.6, learned from r²SCAN without spin), with D3(BJ) added. From 1 choice of reacting atoms it relaxed 100 poses with the bonds half made, tried to climb from 7 of them to saddles, and drove the bonds from 10 other starts, and found 3 paths, repeats included. 2 of the lowest paths were then tried in DFT. The record gives one that runs downhill from the gas if there is one, and otherwise the lowest, preferring those without side reactions. Each saddle has a negative curvature in DFT, and was followed down on both sides. A lower path, or another reaction altogether, may exist. Any barrier between the gas and the path's start wasn't searched for in DFT.", "zero_point_terms": "They are harmonic, from the vibrations of 8 atoms at and around the reacting bonds, with all the others held. Each is for r²SCAN+rVV10's own states, and needn't suit a method whose value is between others. ", "warnings": "The optimiser's points go through the program's interface for dynamics, which can warn of a trajectory's energy whenever the search jumps to an unrelated structure. A real change of electronic state at a given structure shows against its single point, and is then listed as a doubt."}, "known_errors": ["This sort of step hasn't been checked against measurements. Where 17 of our saddles' energies from the gas were set against experiments, mostly for small molecules on silicon and metals, r²SCAN+rVV10 was off by 0.38 eV on average (70% of their mean size), and too low in 16. On the same structures the error was 0.30 eV (55%) in rev-vdW-DF2, 0.28 eV (51%) in RPBE.", "In 94 random steps of this kind, a second search with two to four times the tries found a path more than 0.1 eV lower, or one with no barrier, in 6, where barriers averaged 1.0 eV. Six slower ones hadn't ended, and neither search can find a mechanism that wasn't among its routes.", "On our structures, mostly of non-metals, VASP's single points repeated 133 of r²SCAN+rVV10's barriers to 0.008 eV on average (1% of their mean size), and 159 reaction energies to 0.012 eV (1%). A finer k-mesh moved such values by under 0.01 eV on average (under 1%), and by 0.17 eV at most.", "Energies are electronic ones, extrapolated to no smearing, with no zero-point, thermal or entropy terms and no spin–orbit coupling. They hold for this slab and coverage, and the slab's size wasn't varied for this case."], "doubts": ["Some of these results are doubtful; see the notes after them."], "reacting_bonds": {"site_and_mechanism": "the Si atom enters the Si–Cl bond", "bonds_to_form": ["Si91–Si5", "Si91–Cl89"], "bonds_to_break": ["Si5–Cl89"]}, "outcome": "Three saddles were found on the path. After that the atoms had to be dragged into the product's bonding, and fell out of it when they were let go, so the path's end is no minimum.", "values": [{"quantity": "barrier, for a part of the step, with further reactions", "definition": "The energy of saddle 2 less that of intermediate 2. It's the path's largest rise from a minimum to a later saddle. It isn't that of the equation as written, since other bonds have changed too (in intermediate 2, Si2–Cl82 parted).", "eV": null, "withheld_because": ["The barrier counts from a state that is already the product, at a neighbouring site, so it's the reverse step's."]}, {"quantity": "saddle's energy from the gas, for a part of the step", "definition": "The energy of saddle 1 less that of the reactants apart. It's negative where the saddle lies below the gas's level.", "eV": {"r²SCAN+rVV10": -0.18, "HSE06-D3(BJ)": -0.29, "rev-vdW-DF2": -0.18, "RPBE": 0.43}, "agreement": "The slab's 3 methods with dispersion agree on the sign, and span 0.11 eV, or 61% of r²SCAN+rVV10's value. RPBE, without dispersion, has the opposite sign to r²SCAN+rVV10.", "zero_point_term_to_add_eV": {"r²SCAN+rVV10": 0.1}}, {"quantity": "adsorption energy", "definition": "The energy of intermediate 3 less that of the reactants apart. It's negative where the gas binds, before it reacts. Only places near the reacting sites were searched.", "eV": {"r²SCAN+rVV10": -0.71, "HSE06-D3(BJ)": -0.85, "rev-vdW-DF2": -0.67, "RPBE": 0.08}, "agreement": "The slab's 3 methods with dispersion agree on the sign, and span 0.18 eV, or 25% of r²SCAN+rVV10's value. RPBE, without dispersion, has the opposite sign to r²SCAN+rVV10.", "zero_point_term_to_add_eV": {"r²SCAN+rVV10": 0.16}}], "notes": ["Where two minima follow each other on the path, the saddle between them wasn't located. They can differ in conformation or in bonding.", "The first search's path had its top at -0.18 eV from the reactants apart in r²SCAN+rVV10, and a saddle at which none of the step's bonds was clearly changing. So the search was repeated from another seed. That gave a path whose saddles and end reach -0.18 eV, and whose last energy, with any further reactions, is -2.78 eV. It was less sound or not clearly better, so this record gives the first. The first's last energy is -0.42 eV.", "No rate is given, since the barrier or the vibrations that were calculated don't support one.", "HSE06-D3(BJ)'s values are less sure, since the program warned of intermediate 3 (dispersion reference change)."], "states": {"about": "All of these are r²SCAN+rVV10's, unless a key names another method. An atom's number is its place in the cell, and a bonded neighbour is any atom within about 1.3 times the sum of the covalent radii, which at a saddle can be a mere contact. Energies count from the surface before the step, with any arriving gas far away. An imaginary wavenumber is from DFT's curvature along a direction that the optimiser's model gave, so its size is a lower limit. Stiff vibrations are the harmonic ones above 1300 cm⁻¹, of the atoms around the reacting bonds alone. Bader's charges are left out where their basins were doubtful, and on a slab with covalent bonds between like atoms, where their signs can mislead. Löwdin's are on another scale, and are too positive by the electrons that their orbitals miss, as their mean shows. A slab's gap and edges are those of the whole thin slab at its k-points, surface states and underside included, so they aren't the material's own. Those points omit Γ, so they can overstate even the slab's gap, and serve only to compare states. Where a molecule has no bound empty level, its LUMO is a state of its box. The dipole is the whole cell's, and is positive where its positive end is on top.", "in_order": [{"state": "the surface before the step", "is": "a minimum", "lengths_Å": {"Si5–Cl89": 2.06}, "bonded_neighbours_Å": {"Si5": "Cl89 2.06, Si14 2.35, Si18 2.35, Si17 2.35", "Cl89": "Si5 2.06"}, "loewdin_charges_e": {"Si5": 0.4, "Cl89": -0.2, "mean of all atoms": 0.04}, "gap_eV": {"r²SCAN+rVV10": 1.18, "HSE06-D3(BJ)": 1.61}, "band_edges_from_the_vacuum_eV": {"r²SCAN+rVV10": {"highest_filled": -6.02, "lowest_empty": -4.83}, "HSE06-D3(BJ)": {"highest_filled": -6.34, "lowest_empty": -4.73}}, "dipole_e_Å": -0.7}, {"state": "the arriving gas", "is": "a molecule of SiH₂", "stiff_vibrations_per_cm": [2040, 2044], "bonded_neighbours_Å": {"Si91": "H93 1.52, H92 1.52"}, "loewdin_charges_e": {"Si91": 0.29, "mean of all atoms": 0.05}, "homo_lumo_gap_eV": {"r²SCAN+rVV10": 2.58, "HSE06-D3(BJ)": 3.01}}, {"state": "the adsorbed complex", "is": "a minimum off the path, the lowest that was found with the gas whole, which may lie at another site", "energy_eV": -0.4, "lengths_Å": {"Si91–Cl89": 2.35, "H92–Cl89": 2.94}, "stiff_vibrations_per_cm": [2075, 2096], "bonded_neighbours_Å": {"Cl89": "Si5 2.21, Si91 2.35", "Si91": "H93 1.51, H92 1.51, Cl89 2.35", "H92": "Si91 1.51"}, "loewdin_charges_e": {"Cl89": -0.08, "Si91": 0.22, "H92": -0.09, "mean of all atoms": 0.04}, "gap_eV": {"r²SCAN+rVV10": 0.59, "HSE06-D3(BJ)": 0.91}, "dipole_e_Å": -0.82}, {"state": "the path's start", "is": "a minimum", "energy_eV": -0.33, "lengths_Å": {"Si91–Si5": 5.16, "Si91–Cl89": 3.64, "Si5–Cl89": 2.06}, "other_bonds_since_the_reactants": "Cl82–Si91 formed"}, {"state": "saddle 1", "is": "a saddle", "energy_eV": -0.18, "lengths_Å": {"Si91–Si5": 4.32, "Si91–Cl89": 3.37, "Si5–Cl89": 2.05}, "angles_deg": {"Cl89–Si5–Si91": 50, "Si5–Cl89–Si91": 103}, "imaginary_wavenumber_per_cm": 82, "stiff_vibrations_per_cm": [2037, 2054], "bonded_neighbours_Å": {"Si5": "Cl89 2.05, Si17 2.34, Si18 2.34, Si14 2.36", "Cl89": "Si5 2.05", "Si91": "H92 1.52, H93 1.52, Cl82 2.38"}, "loewdin_charges_e": {"Si5": 0.39, "Cl89": -0.17, "Si91": 0.1, "mean of all atoms": 0.04}, "gap_eV": {"r²SCAN+rVV10": 0.37, "HSE06-D3(BJ)": 0.78}, "dipole_e_Å": -0.8, "other_bonds_since_the_reactants": "Cl82–Si91 formed"}, {"state": "intermediate 1", "is": "a minimum", "energy_eV": -1.4, "lengths_Å": {"Si91–Si5": 3.86, "Si91–Cl89": 3.55, "Si5–Cl89": 2.07}, "other_bonds_since_the_reactants": "Si2–Si23, Si14–Si91 and Cl82–Si91 formed, and Si2–Cl82 and Si14–Si23 parted"}, {"state": "intermediate 2", "is": "a minimum", "energy_eV": -2.78, "lengths_Å": {"Si91–Si5": 4.36, "Si91–Cl89": 3.54, "Si5–Cl89": 2.07}, "stiff_vibrations_per_cm": [2286, 2308], "bonded_neighbours_Å": {"Si5": "Cl89 2.07, Si14 2.35, Si18 2.35, Si17 2.35", "Cl89": "Si5 2.07", "Si91": "H92 1.47, H93 1.47, Cl82 2.05, Si2 2.40"}, "loewdin_charges_e": {"Si5": 0.39, "Cl89": -0.2, "Si91": 0.64, "mean of all atoms": 0.04}, "gap_eV": {"r²SCAN+rVV10": 1.2, "HSE06-D3(BJ)": 1.62}, "dipole_e_Å": -0.68, "other_bonds_since_the_reactants": "Si2–Si91 and Cl82–Si91 formed, and Si2–Cl82 parted"}, {"state": "saddle 2", "is": "a saddle", "energy_eV": -0.5, "lengths_Å": {"Si91–Si5": 3.08, "Si91–Cl89": 2.48, "Si5–Cl89": 2.15}, "angles_deg": {"Cl89–Si5–Si91": 53, "Si5–Cl89–Si91": 83}, "imaginary_wavenumber_per_cm": 126, "stiff_vibrations_per_cm": [2188, 2212], "bonded_neighbours_Å": {"Si5": "Cl89 2.15, Si14 2.32, Si17 2.34, Si18 2.34", "Cl89": "Si5 2.15, Si91 2.48", "Si91": "H92 1.49, H93 1.49, Cl82 2.46, Cl89 2.48"}, "loewdin_charges_e": {"Si5": 0.35, "Cl89": -0.1, "Si91": 0.23, "mean of all atoms": 0.04}, "gap_eV": {"r²SCAN+rVV10": 0.84, "HSE06-D3(BJ)": 1.2}, "dipole_e_Å": -0.52, "other_bonds_since_the_reactants": "Cl82–Si91 formed"}, {"state": "intermediate 3", "is": "a minimum", "energy_eV": -0.71, "lengths_Å": {"Si91–Si5": 3.15, "Si91–Cl89": 2.45, "Si5–Cl89": 2.17}, "stiff_vibrations_per_cm": [2200, 2282], "bonded_neighbours_Å": {"Si5": "Cl89 2.17, Si17 2.32, Si14 2.32, Si18 2.34", "Cl89": "Si5 2.17, Si91 2.45", "Si91": "H92 1.47, H93 1.49, Cl89 2.45, Cl82 2.46, Si14 2.49"}, "loewdin_charges_e": {"Si5": 0.32, "Cl89": -0.11, "Si91": 0.41, "mean of all atoms": 0.04}, "gap_eV": {"r²SCAN+rVV10": 1.1, "HSE06-D3(BJ)": 1.47}, "dipole_e_Å": -0.38, "other_bonds_since_the_reactants": "Si14–Si91 and Cl82–Si91 formed"}, {"state": "saddle 3", "is": "a saddle", "energy_eV": -0.63, "lengths_Å": {"Si91–Si5": 3.23, "Si91–Cl89": 2.2, "Si5–Cl89": 2.34}, "angles_deg": {"Cl89–Si5–Si91": 43, "Si5–Cl89–Si91": 91}, "imaginary_wavenumber_per_cm": 29, "stiff_vibrations_per_cm": [2228, 2269], "bonded_neighbours_Å": {"Si5": "Si14 2.32, Si17 2.33, Si18 2.34, Cl89 2.34", "Cl89": "Si91 2.20, Si5 2.34", "Si91": "H92 1.47, H93 1.48, Cl89 2.20, Si14 2.44"}, "loewdin_charges_e": {"Si5": 0.29, "Cl89": -0.07, "Si91": 0.52, "mean of all atoms": 0.04}, "gap_eV": {"r²SCAN+rVV10": 1.21, "HSE06-D3(BJ)": 1.63}, "dipole_e_Å": -0.3, "other_bonds_since_the_reactants": "Si14–Si91 formed, and Si14–Si23 parted"}, {"state": "intermediate 4", "is": "a minimum", "energy_eV": -1.47, "lengths_Å": {"Si91–Si5": 3.96, "Si91–Cl89": 2.06, "Si5–Cl89": 4.28}, "other_bonds_since_the_reactants": "Si5–Si23 and Si14–Si91 formed, and Si14–Si23 parted"}, {"state": "the path's end", "is": "no minimum, but the point to which the atoms were dragged", "energy_eV": -0.42, "lengths_Å": {"Si91–Si5": 2.84, "Si91–Cl89": 2.05, "Si5–Cl89": 3.53}, "other_bonds_since_the_reactants": "Si5–Si23 and Si14–Si91 formed, and Si14–Si23 parted"}]}, "structures": {"about": "Positions in Å of the reacting groups and the atoms that hold them, with the vacuum along +z. The slab is periodic in its plane, so two bonded atoms may be printed a cell apart. The minima and saddles are r²SCAN+rVV10's.", "the path's start": "Si5 1.92 5.56 17.67; Si14 1.90 3.34 16.92; Si17 -0.01 6.66 16.90; Si18 3.84 6.66 16.90; Cl82 4.09 2.09 19.73; Cl89 1.94 5.53 19.73; Si91 2.86 2.76 21.90; H92 4.27 3.21 22.26; H93 3.17 1.30 22.23", "saddle 1": "Si5 1.92 5.62 17.70; Si14 1.91 3.33 17.12; Si17 -0.01 6.66 16.87; Si18 3.85 6.66 16.88; Cl82 4.29 1.97 19.70; Cl89 1.88 5.97 19.72; Si91 2.58 2.94 21.03; H92 3.66 3.62 21.84; H93 2.56 1.66 21.84", "saddle 2": "Si5 1.92 5.64 17.66; Si14 2.00 3.37 17.17; Si17 0.00 6.69 16.84; Si18 3.88 6.68 16.93; Cl82 4.11 1.74 19.76; Cl89 1.66 6.00 19.76; Si91 2.90 3.87 19.98; H92 3.90 4.44 20.92; H93 1.88 3.28 20.88", "saddle 3": "Si5 1.91 5.59 17.54; Si14 1.96 3.31 17.96; Si17 -0.04 6.64 16.81; Si18 3.87 6.65 16.83; Cl82 4.31 1.69 19.82; Cl89 1.79 6.06 19.83; Si91 2.13 3.94 20.31; H92 3.42 4.09 20.99; H93 1.08 3.71 21.33"}, "notes_on_the_results": {"doubts": ["By intermediate 1, Si2–Cl82 and Si14–Si23 parted too. The equation doesn't show that, and the energies include it.", "At saddle 1 none of the step's own bonds is clearly forming or breaking: each is either well beyond a bond's length or little changed by the unstable mode, in which Si91 moves most. So it's either a very loose saddle or that of another motion on the way, such as a group's turning. Values that rest on it are this path's, and a better path may lie lower.", "At saddle 2 none of the step's own bonds is clearly forming or breaking: each is either well beyond a bond's length or little changed by the unstable mode, in which Si91 moves most. So it's either a very loose saddle or that of another motion on the way, such as a group's turning. Values that rest on it are this path's, and a better path may lie lower.", "The barrier counts from intermediate 2, in which a bond has already changed, and which lies 2.08 eV below the whole adsorbed gas.", "The single point of the arriving gas has a force of 0.24 eV/Å, where the run that made its structure had 0.01."]}, "run_times": ["relaxations with the learned potential PET-MAD and D3(BJ) (90 atoms): 23 s on 8 vCPUs (AMD EPYC).", "search for the step's paths with the learned potential PET-MAD and D3(BJ), 2 runs (93 atoms): 2,398 to 2,722 s each on 16 vCPUs (AMD EPYC, Intel Xeon).", "r²SCAN+rVV10 relaxation in our DFT code, with the learned potential PET-MAD choosing the steps, 7 runs (90 to 93 atoms): 49 to 177 s each on 16 vCPUs (AMD EPYC, Intel Xeon, Intel Xeon 6975P-C).", "r²SCAN+rVV10 single point in our DFT code, with a search for lower electronic states, 22 runs (90 to 93 atoms): 65 to 362 s each on 16 vCPUs (AMD EPYC, Intel Xeon).", "r²SCAN+rVV10 relaxation of a molecule in our DFT code, with the learned potential PET-MAD choosing the steps (3 atoms): 16 s on 8 vCPUs (AMD EPYC).", "r²SCAN+rVV10 single point of a molecule in our DFT code, with a search for lower electronic states (3 atoms): 55 s on 8 vCPUs (AMD EPYC).", "r²SCAN+rVV10 search for saddles and their ends in our DFT code, with the learned potential PET-MAD choosing the steps, 2 runs (93 atoms): 1,452 to 6,182 s each on 16 vCPUs (AMD EPYC, AMD EPYC 9755).", "rev-vdW-DF2 single point of a molecule in our DFT code, with a search for lower electronic states (3 atoms): 14 s on 8 vCPUs (AMD EPYC).", "RPBE single point of a molecule in our DFT code, with a search for lower electronic states (3 atoms): 8 s on 8 vCPUs (AMD EPYC).", "HSE06-D3(BJ) single point of a molecule in our DFT code, with a search for lower electronic states (3 atoms): 20 s on 8 vCPUs (AMD EPYC).", "rev-vdW-DF2 single point in our DFT code, with a search for lower electronic states, 3 runs (90 to 93 atoms): 67 to 121 s each on 16 vCPUs (AMD EPYC, Intel Xeon).", "RPBE single point in our DFT code, with a search for lower electronic states, 3 runs (90 to 93 atoms): 54 to 67 s each on 16 vCPUs (AMD EPYC).", "HSE06-D3(BJ) single point in our DFT code, with a search for lower electronic states (90 atoms): 21 s on one H200.", "rev-vdW-DF2 single points on 5 structures in our DFT code, with a search for lower electronic states, 2 runs (93 atoms): 447 to 721 s each on 16 vCPUs (AMD EPYC, Intel Xeon).", "RPBE single points on 5 structures in our DFT code, with a search for lower electronic states, 2 runs (93 atoms): 234 to 261 s each on 16 vCPUs (AMD EPYC).", "HSE06-D3(BJ) single points on 5 structures in our DFT code, with a search for lower electronic states, 2 runs (93 atoms): 2,222 to 2,336 s each on 16 vCPUs (Intel Xeon).", "r²SCAN+rVV10 force constants by finite differences in our DFT code, 12 runs (90 to 93 atoms): 320 to 1,958 s each on 16 vCPUs (AMD EPYC, Intel Xeon).", "r²SCAN+rVV10 force constants by finite differences in our DFT code (3 atoms): 43 s on 8 vCPUs (AMD EPYC).", "HSE06-D3(BJ) single point in our DFT code, with a search for lower electronic states, 2 runs (93 atoms): 338 to 353 s each on 16 vCPUs (AMD EPYC)."]}